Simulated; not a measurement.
{"material": "amorphous Tm₀.₇Al₀.₃O₀.₉₁N₀.₃₉ on GaN", "family": "amorphous insulators on GaN and silicon carbide", "design": {"channel": "GaN", "host": "Tm", "guest": "Al", "share": 0.3, "nitrogen": 0.3}, "what": "one cell of amorphous Tm₀.₇Al₀.₃O₀.₉₁N₀.₃₉", "formula": "Al14Tm32N18O42", "method": "Quenched from the melt with the learned potential PET-MAD, which also gave the vibrations, and relaxed with its cell in r²SCAN (our DFT code). The gap with vibrations is from one snapshot, so its difference from the gap at rest is noisy. A gap is at Γ. It passes over one filled level for every 20 anions, and up to as many empty ones that are spread over fewer than ten atoms. The optical permittivity is from r²SCAN in VASP.", "check_against_measurements": {"summary": "Barriers for holes were compared with 18 photoemission values from three groups, mostly of simple oxides on GaN. A change of insulator within one group's values was 0.63 eV off, against 1.03 eV for predicting no change, but among the metal oxides alone it was hardly better than predicting no change. Barriers for electrons failed the same check (1.6 eV off, no better than no change), and oxynitrides, the interface's own dipole and the other properties are unchecked.", "properties": {"barrier for holes": {"bar": "missed, with an error in a change of 0.63 eV, where 0.5 was allowed and predicting no change gives 1.03", "least_change_taken_as_resolved": "0.65 eV"}}, "failed": {"barrier for electrons": "an error in a change of 1.63 eV, against a bar of 0.50 and 1.60 for predicting no change"}}, "known_limit": "Against 12 measured cases on GaN and SiC, ten of this method's conduction edges were within about 0.8 eV, as often high as low. MgO's was about 3 eV too low, and that of an oxide of Al and Ti 1.5 eV too high. So a change in the barrier for electrons between insulators was no better than predicting none. Where our DFT code holds a lanthanide's 4f shell in the core, it uses pslibrary's PAW files with an added f projector. That projector was set by agreement with VASP, so a repeat in VASP isn't wholly independent.", "caveats": ["The learned potential treated Tm as Lu. DFT has Tm with its 4f shell in the core, so the edges leave out any 4f levels.", "By our own rule, a cell is partly crystallised if its cations' strongest Bragg peak is over half a perfect crystal's. Glassy ones have 0.15 to 0.4 of it, and some lie between.", "The hybrid's gaps of these glasses can miss those of real films by about 2 eV either way. Silica's is 9.9 eV against a measured 8.9 (Afanas'ev and Stesmans, 2000), and MgO's barriers on GaN are 2.3 eV for holes and 0.1 for electrons, against a measured 1.2 and 2.8 (Supardan and colleagues, 2019)."], "quench_ps": 13.8, "partly_crystallised": false, "density_g_cm3": 7.97, "optical_permittivity_zz": 4.235, "gap_ev": {"r2scan": 3.158, "hse06": 3.907, "dielectric_dependent_pbe0": 4.524, "dielectric_dependent_pbe0_with_vibrations": 4.438}, "cations": {"Al": {"anions_around": 4.071, "median_bond_angstrom": 1.833}, "Tm": {"anions_around": 6.344, "median_bond_angstrom": 2.279}}, "largest_force_left_ev_angstrom": 0.016, "structure_from_learned_potential": {"lattice_angstrom": [[11.155, 0.0, 0.0], [0.0, 11.155, 0.0], [0.0, 0.0, 11.155]], "sites_fractional": [["Al", 0.6102, 0.0298, 0.1198], ["O", 0.6546, 0.988, 0.4684], ["O", 0.1011, 0.4713, 0.8449], ["Al", 0.1467, 0.6713, 0.2392], ["Tm", 0.5847, 0.6437, 0.5993], ["O", 0.7109, 0.9062, 0.7619], ["N", 0.5098, 0.7052, 0.2579], ["Tm", 0.6259, 0.2375, 0.6511], ["O", 0.7067, 0.3619, 0.1897], ["O", 0.3642, 0.4119, 0.8346], ["O", 0.5443, 0.9345, 0.2318], ["O", 0.7316, 0.7539, 0.5258], ["O", 0.4984, 0.2439, 0.3027], ["N", 0.9785, 0.1127, 0.1516], ["Tm", 0.8507, 0.8859, 0.6269], ["Al", 0.2542, 0.9956, 0.535], ["Tm", 0.8541, 0.9573, 0.1241], ["O", 0.7529, 0.6221, 0.2901], ["Al", 0.3377, 0.7952, 0.9074], ["Tm", 0.3115, 0.7497, 0.6475], ["O", 0.6998, 0.2402, 0.4652], ["Al", 0.893, 0.2034, 0.8246], ["Tm", 0.5301, 0.9472, 0.6609], ["Tm", 0.0528, 0.1481, 0.5921], ["Tm", 0.7895, 0.4675, 0.7421], ["O", 0.1972, 0.1281, 0.4613], ["O", 0.0353, 0.2154, 0.9124], ["Tm", 0.5381, 0.5417, 0.8762], ["N", 0.1331, 0.6109, 0.0913], ["O", 0.9014, 0.5871, 0.8552], ["N", 0.1694, 0.9973, 0.6786], ["O", 0.8369, 0.2686, 0.674], ["Tm", 0.3306, 0.8374, 0.2859], ["Al", 0.9673, 0.4616, 0.9344], ["N", 0.1982, 0.7252, 0.8447], ["Tm", 0.0497, 0.6424, 0.726], ["O", 0.957, 0.8289, 0.7861], ["N", 0.5086, 0.1574, 0.0753], ["N", 0.957, 0.4339, 0.0964], ["Tm", 0.1454, 0.5158, 0.4303], ["Al", 0.0512, 0.9599, 0.7928], ["O", 0.1411, 0.832, 0.222], ["Al", 0.4184, 0.5977, 0.3428], ["Tm", 0.7906, 0.7496, 0.8998], ["Tm", 0.8525, 0.2598, 0.0871], ["Tm", 0.8078, 0.0809, 0.3829], ["O", 0.8378, 0.8917, 0.3037], ["Tm", 0.2548, 0.556, 0.9418], ["N", 0.7232, 0.1161, 0.2026], ["O", 0.6617, 0.6398, 0.0175], ["Tm", 0.4937, 0.2617, 0.9051], ["Tm", 0.3413, 0.0489, 0.0754], ["Al", 0.2757, 0.0137, 0.8069], ["O", 0.2317, 0.3908, 0.0382], ["Tm", 0.0991, 0.7984, 0.0171], ["O", 0.2038, 0.589, 0.6061], ["N", 0.9118, 0.7833, 0.0527], ["O", 0.4778, 0.7973, 0.555], ["O", 0.348, 0.8562, 0.0634], ["O", 0.9433, 0.0696, 0.7422], ["N", 0.3918, 0.8955, 0.7925], ["O", 0.8572, 0.3538, 0.888], ["N", 0.6688, 0.9227, 0.0106], ["N", 0.404, 0.0607, 0.5558], ["N", 0.1451, 0.9843, 0.9331], ["O", 0.9743, 0.7494, 0.5593], ["N", 0.0114, 0.6343, 0.3341], ["O", 0.7075, 0.4826, 0.5363], ["O", 0.797, 0.1268, 0.9291], ["Tm", 0.3531, 0.3347, 0.1758], ["N", 0.4592, 0.3072, 0.5706], ["Tm", 0.903, 0.6198, 0.1653], ["Tm", 0.1998, 0.2981, 0.8441], ["Tm", 0.8533, 0.3468, 0.502], ["O", 0.2104, 0.1734, 0.1133], ["Tm", 0.5571, 0.3846, 0.428], ["Tm", 0.0359, 0.8432, 0.4006], ["O", 0.9496, 0.9929, 0.4977], ["O", 0.4615, 0.4631, 0.2712], ["O", 0.4339, 0.6138, 0.7203], ["O", 0.6174, 0.3738, 0.7872], ["O", 0.4202, 0.6675, 0.9628], ["O", 0.2267, 0.86, 0.464], ["O", 0.5074, 0.4148, 0.0339], ["Al", 0.3252, 0.2097, 0.5673], ["Tm", 0.1147, 0.1888, 0.2906], ["O", 0.9422, 0.4993, 0.5894], ["N", 0.1782, 0.3759, 0.2823], ["Tm", 0.6604, 0.8127, 0.3529], ["N", 0.2659, 0.6421, 0.3417], ["Al", 0.0859, 0.1135, 0.0269], ["O", 0.6807, 0.6245, 0.7673], ["Tm", 0.4939, 0.07, 0.3776], ["Al", 0.6104, 0.2375, 0.1893], ["Tm", 0.6133, 0.5286, 0.1681], ["Al", 0.1163, 0.444, 0.1405], ["N", 0.2037, 0.291, 0.6475], ["O", 0.4596, 0.5452, 0.4883], ["O", 0.9638, 0.2223, 0.4207], ["O", 0.3335, 0.029, 0.2717], ["Al", 0.6908, 0.0185, 0.8759], ["Tm", 0.3469, 0.4539, 0.6462], ["O", 0.3314, 0.149, 0.8756], ["Tm", 0.857, 0.6239, 0.4636], ["Tm", 0.5343, 0.7816, 0.0799], ["O", 0.5884, 0.1106, 0.7887]]}, "structure_after_r2scan": {"lattice_angstrom": [[11.178, -0.14, -0.053], [-0.14, 11.42, -0.029], [-0.053, -0.029, 10.95]], "sites_fractional": [["Al", 0.6073, 0.0251, 0.1241], ["O", 0.6507, 0.0022, 0.4854], ["O", 0.1003, 0.4718, 0.8397], ["Al", 0.1515, 0.6747, 0.2423], ["Tm", 0.5893, 0.6436, 0.6001], ["O", 0.7093, 0.9025, 0.7645], ["N", 0.5223, 0.7046, 0.2667], ["Tm", 0.6237, 0.2314, 0.6438], ["O", 0.7058, 0.3531, 0.167], ["O", 0.3658, 0.4154, 0.8324], ["O", 0.5364, 0.9376, 0.2414], ["O", 0.7361, 0.7541, 0.5299], ["O", 0.4968, 0.252, 0.2925], ["N", 0.9779, 0.1098, 0.1531], ["Tm", 0.8551, 0.8868, 0.6301], ["Al", 0.2515, 0.0004, 0.5415], ["Tm", 0.8505, 0.9524, 0.129], ["O", 0.7653, 0.5734, 0.2907], ["Al", 0.3395, 0.7952, 0.9052], ["Tm", 0.3162, 0.7462, 0.6358], ["O", 0.6956, 0.2446, 0.4568], ["Al", 0.8916, 0.201, 0.8205], ["Tm", 0.5303, 0.9506, 0.6603], ["Tm", 0.0478, 0.1502, 0.5925], ["Tm", 0.7841, 0.4619, 0.742], ["O", 0.1954, 0.128, 0.4635], ["O", 0.0352, 0.2111, 0.9086], ["Tm", 0.5332, 0.5385, 0.8768], ["N", 0.1323, 0.6107, 0.0933], ["O", 0.9019, 0.5835, 0.8549], ["N", 0.1635, 0.0071, 0.6825], ["O", 0.8431, 0.2655, 0.6662], ["Tm", 0.3368, 0.8413, 0.295], ["Al", 0.9689, 0.4589, 0.9306], ["N", 0.1978, 0.7254, 0.8442], ["Tm", 0.0517, 0.6441, 0.727], ["O", 0.9578, 0.8319, 0.7945], ["N", 0.5109, 0.1468, 0.0686], ["N", 0.9602, 0.429, 0.0947], ["Tm", 0.1351, 0.5184, 0.4366], ["Al", 0.0493, 0.9652, 0.7976], ["O", 0.1496, 0.8315, 0.224], ["Al", 0.4207, 0.6005, 0.3429], ["Tm", 0.7896, 0.7468, 0.9], ["Tm", 0.8538, 0.2555, 0.083], ["Tm", 0.8072, 0.0835, 0.3857], ["O", 0.8203, 0.894, 0.3113], ["Tm", 0.2524, 0.5597, 0.9396], ["N", 0.7193, 0.1149, 0.207], ["O", 0.6588, 0.6374, 0.0195], ["Tm", 0.4935, 0.2566, 0.9018], ["Tm", 0.3369, 0.0465, 0.0788], ["Al", 0.2753, 0.0148, 0.8072], ["O", 0.2286, 0.3962, 0.0356], ["Tm", 0.0978, 0.7996, 0.0177], ["O", 0.2051, 0.5883, 0.6095], ["N", 0.9091, 0.7813, 0.0585], ["O", 0.4882, 0.7999, 0.5402], ["O", 0.3537, 0.8567, 0.0617], ["O", 0.9369, 0.065, 0.7416], ["N", 0.3854, 0.8955, 0.7859], ["O", 0.8608, 0.3491, 0.8833], ["N", 0.6698, 0.9206, 0.0151], ["N", 0.4021, 0.0663, 0.5621], ["N", 0.1467, 0.9867, 0.9398], ["O", 0.9769, 0.7523, 0.5637], ["N", 0.0138, 0.6446, 0.3342], ["O", 0.7105, 0.4817, 0.545], ["O", 0.7946, 0.1278, 0.927], ["Tm", 0.3526, 0.3391, 0.1717], ["N", 0.4581, 0.3056, 0.5635], ["Tm", 0.9079, 0.6114, 0.1627], ["Tm", 0.1999, 0.3013, 0.8445], ["Tm", 0.8541, 0.3485, 0.4916], ["O", 0.2133, 0.1782, 0.1135], ["Tm", 0.5586, 0.3894, 0.4248], ["Tm", 0.0394, 0.8444, 0.4026], ["O", 0.952, 0.9922, 0.4962], ["O", 0.4589, 0.4689, 0.2688], ["O", 0.4363, 0.6173, 0.7178], ["O", 0.6175, 0.3679, 0.7849], ["O", 0.4208, 0.6692, 0.9605], ["O", 0.2284, 0.8642, 0.4726], ["O", 0.5015, 0.4079, 0.0332], ["Al", 0.3215, 0.2115, 0.5674], ["Tm", 0.1153, 0.1924, 0.2921], ["O", 0.9574, 0.4983, 0.5639], ["N", 0.175, 0.3803, 0.2862], ["Tm", 0.6426, 0.8318, 0.377], ["N", 0.2706, 0.6492, 0.349], ["Al", 0.0863, 0.1148, 0.0279], ["O", 0.6811, 0.6165, 0.7708], ["Tm", 0.4914, 0.0856, 0.3796], ["Al", 0.6096, 0.2325, 0.181], ["Tm", 0.6178, 0.5205, 0.167], ["Al", 0.1174, 0.4462, 0.1415], ["N", 0.2041, 0.2961, 0.6436], ["O", 0.463, 0.5439, 0.4893], ["O", 0.9598, 0.2185, 0.4178], ["O", 0.3317, 0.0312, 0.2771], ["Al", 0.6902, 0.0159, 0.8778], ["Tm", 0.3474, 0.4537, 0.6413], ["O", 0.3292, 0.152, 0.8711], ["Tm", 0.8571, 0.6247, 0.4605], ["Tm", 0.5366, 0.7773, 0.0846], ["O", 0.5906, 0.1058, 0.7861]]}, "run_times": ["r²SCAN and HSE06 on the channel's crystal in our DFT code (4 atoms): 11 s on 16 vCPUs (Intel Xeon).", "melt, quench and vibrations of the glass with PET-MAD, 6 runs (106 atoms): 1,789 to 2,173 s each on 4 vCPUs (AMD EPYC).", "r²SCAN relaxation of the glass in our DFT code, 6 runs (106 atoms): 152 to 330 s each on 16 vCPUs (AMD EPYC, Intel Xeon).", "levels of the glass in our DFT code, once with HSE06 and twice with dielectric-dependent PBE0, 6 runs (106 atoms): 190 to 588 s each on 16 vCPUs (AMD EPYC, Intel Xeon).", "melt and quench of the insulator on the channel with PET-MAD, 10 runs (291 atoms): 1,271 to 1,626 s each on 16 vCPUs (AMD EPYC).", "r²SCAN relaxation of the stack in our DFT code, 10 runs (381 atoms): 532 to 1,026 s each on 16 vCPUs (AMD EPYC, Intel Xeon)."]}